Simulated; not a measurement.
{"film": "organosilicate glass (SiCOH) with CH₂ as a quarter of its bridges", "guest": "Y", "method": "Plane-wave PAW DFT in our DFT code, at Γ, in fixed periodic cells with one added atom of the guest. Many starts were proposed by a learned potential, and r²SCAN found every structure here, with a cutoff of 330 eV, coarse grids and a held total spin. Energies are single points at those structures, with a free spin and the program's search for lower electronic states, in r²SCAN, r²SCAN+rVV10 and PBEsol at 570 eV, and in HSE06 and DD-PBE0 at 510 eV. (The cutoffs are smooth, and the program's warnings quote their upper ends, 10% higher.) Another method may prefer another site, spin or path than r²SCAN's. DD-PBE0 is PBE0 with 1/ε∞ of exact exchange, here 0.44. A full shell with a wide gap was tested for a magnetic state only in r²SCAN. There is no spin–orbit coupling, and no thermal or zero-point term. A cell's highest filled and lowest empty Kohn–Sham levels are given where they lie at the guest, shifted for its images, which can put them outside the gap.", "cells": "The film is modelled by 5 periodic cells, with no surface, which were chosen from 12 for a low energy and a wide gap. Each was built from chosen groups, with no dangling bond, by Wooten, Winer and Weaire's bond switching on our own rough springs, at a chosen 1.75 g/cm³, so its chemistry is assumed, and a deposited film has more defects. The learned potential PET-MAD-S 1.6 then relaxed each, with or without a brief anneal, and kept whichever of 50 or more local disturbances lowered it, and r²SCAN+rVV10 relaxed it to zero stress. This record uses 3 of them.", "check_against_measurements": "We found no measured energy of solution or charge level to check these against. Ten ions' bonds in silica, two silicate glasses and As₂Se₃ were a mean of 3.7% from those in X-ray absorption, and mostly too long, which missed our mark of 3%. The measured ions have compensating charges nearby, which these lack, and six are in a glass of another composition.", "known_errors": "Cells scatter by a median 0.14 eV, and in 10 trials another seed's first search moved the stablest energy by a mean of 0.15 eV (each about 6% of a typical one), and at worst by 0.65 eV. In cells four times as large, 9 energies at charge +1 moved by a mean of 0.02 eV (about 1%), 16 at +2 by 0.10 eV (2%), and 10 at higher charges by 0.25 eV (5%), and at worst by 0.53 eV. About a tenth of charged sites have a potential that is centred away from the guest, and can be further off. VASP's r²SCAN, at the same structures, differed from 21 energies of solution by a mean of 0.04 eV (1.5%). A search twice as hard found a site over 0.1 eV lower for 16 of 81 charges, and ended that much higher for 3. Real films have rarer and deeper sites, and other defects, than a few small cells do, and their density may differ.", "film_alone": {"atoms_in_a_cell": {"Si": 32, "C": 16, "O": 48, "H": 32}, "density_g_per_cm3": 1.85, "r²SCAN_permittivity_at_Γ_as_a_median_of_three_cells": {"static": 3.51, "optical": 2.25}, "gap_at_Γ_eV": {"r²SCAN": 5.6, "r²SCAN+rVV10": 5.43, "PBEsol": 5.04, "HSE06": 6.34, "DD-PBE0": 8.67}}, "definitions": "An energy of solution is that of moving one atom from its own crystal (hcp Y, relaxed in each semilocal method on a dense mesh), or from the vacuum, to the lowest site found in a cell. Any electrons go to or from the middle of that method's gap. A real contact sets another Fermi level, and each eV higher adds the charge × 1 eV, so a negative energy needn't mean that the metal dissolves. A charge is the whole cell's, and needn't be the guest's oxidation state. Its images are corrected by Kumagai and Oba's scheme. Charges from 0 to +3 were tried. A learned potential relaxed over 100 starts in a cell, in its voids and its bonds, and at each charge r²SCAN relaxed the lowest few and some others. The guest replaces no atom, so a slow reaction with the film could end lower. A charge has values only if r²SCAN leaves no loose electron, hole or spin in the film in at least half of the cells, though the film's own bonds may take up or give a pair of electrons. A level under 0 or over the gap lies in a band. Two of the film's atoms count as bonded up to 0.33 Å over their covalent radii's sum, unless both are Si, Ge, B or P and they share two or more N, O or C neighbours. A bond is listed as broken or made only if their distance also changes by over 0.5 Å, and a metal's contacts with metals, Si or Ge aren't listed.", "stablest_charge_at_mid-gap": {"r²SCAN": "+1", "r²SCAN+rVV10": "+1", "PBEsol": "+1", "HSE06": "+1", "DD-PBE0": "+1"}, "its_mean_energy_of_solution_eV": {"from_its_crystal": {"r²SCAN": -0.49, "r²SCAN+rVV10": -0.69, "PBEsol": -0.2}, "from_the_free_atom": {"r²SCAN": -4.6, "r²SCAN+rVV10": -5.02, "PBEsol": -4.81, "HSE06": -4.47, "DD-PBE0": -4.72}}, "references'_moments_μB": {"the_free_atom": 1.0, "an_atom_of_its_crystal": {"r²SCAN": 0.7, "r²SCAN+rVV10": 0.6, "PBEsol": 0.0}}, "mean_charge_levels_over_the_valence_edge_eV": {"r²SCAN": {"+3/+1": 1.23, "+1/0": 4.19}, "r²SCAN+rVV10": {"+3/+1": 1.24, "+1/0": 4.14}, "PBEsol": {"+3/+1": 1.14, "+1/0": 3.79}, "HSE06": {"+3/+1": 1.85, "+1/0": 4.87}, "DD-PBE0": {"+3/+1": 3.21, "+1/0": 6.34}}, "methods_agree_on": {"the_stablest_charge": true, "the_sign_from_its_crystal": true, "the_sign_from_the_free_atom": true}, "by_charge": {"0": {"mean_from_its_crystal_eV": {"r²SCAN": 0.9, "r²SCAN+rVV10": 0.74, "PBEsol": 1.07}, "mean_from_the_free_atom_eV": {"r²SCAN": -3.21, "r²SCAN+rVV10": -3.6, "PBEsol": -3.54, "HSE06": -2.77, "DD-PBE0": -2.71}, "r²SCAN_lowest_sites": {"cell 1": {"from_its_crystal_eV": 1.11, "film's_bonds_changed": {"broken": {"C–H": 1}, "made": {"Si–H": 1}}, "neighbours_Å": "H 2.19, O 2.32, O 2.33, O 2.33, C 2.53, O 2.75", "guest's_Bader_charge_e": 1.62, "cell's_moment_μB": 1.0, "guest's_Hirshfeld_moment_μB": 0.7, "highest_filled_level": {"over_the_film's_valence_edge_eV": 4.22, "share_on_the_guest": 0.6}, "atoms_within_3.6_Å_of_the_guest_xyz": "H -1.70 -1.13 -0.80; O -1.97 -0.25 1.19; O 0.36 0.26 -2.29; O 0.25 -0.47 2.27; C 2.32 -0.74 -0.69; O 2.12 1.28 1.19; Si 1.73 -0.77 -2.35; Si -1.37 -0.34 2.70; H 2.56 -1.71 -0.26; Si -3.00 -1.24 0.23; Si 3.20 0.63 0.07; O -2.21 0.93 -2.43; Si -0.82 0.88 -3.26"}, "cell 2": {"from_its_crystal_eV": 1.05, "film's_bonds_changed": {"broken": {"Si–O": 2}}, "neighbours_Å": "O 2.04, O 2.08, O 2.22, O 2.46, O 2.58, O 2.81, O 3.00", "guest's_Bader_charge_e": 2.26, "cell's_moment_μB": 1.0, "guest's_Hirshfeld_moment_μB": 0.02, "highest_filled_level": {"over_the_film's_valence_edge_eV": 4.04, "share_on_the_guest": 0.01}, "atoms_within_3.6_Å_of_the_guest_xyz": "O -0.01 0.02 -2.03; O 0.87 -1.80 0.58; O 1.93 1.10 0.08; O -1.49 0.12 1.96; O -2.55 0.04 -0.38; O 0.04 2.80 0.22; H 1.24 1.36 2.15; O -1.46 -2.61 -0.18; Si 0.03 -3.11 0.28; Si 1.69 2.70 0.02; Si -2.98 0.23 1.21; Si -0.51 0.01 3.37; Si -0.97 -0.19 -3.28; C 0.87 1.22 3.16"}, "cell 3": {"from_its_crystal_eV": 0.55, "film's_bonds_changed": {"broken": {"Si–O": 1, "C–H": 1}, "made": {"Si–H": 1}}, "neighbours_Å": "O 2.09, C 2.36, O 2.53, O 2.53, O 2.68", "guest's_Bader_charge_e": 1.72, "cell's_moment_μB": 1.0, "guest's_Hirshfeld_moment_μB": 0.57, "highest_filled_level": {"over_the_film's_valence_edge_eV": 4.63, "share_on_the_guest": 0.51}, "atoms_within_3.6_Å_of_the_guest_xyz": "O 0.67 1.75 0.92; C -0.79 -1.14 1.91; O 0.43 -0.92 -2.32; O -1.88 -0.24 -1.68; H -0.83 -0.21 2.49; O 2.25 0.51 -1.37; Si -1.09 -0.93 -2.94; Si 0.26 3.25 0.63; Si 1.90 -0.30 -2.77; O 1.76 -2.50 1.66; Si 0.41 -2.28 2.58; Si -2.48 -1.78 1.79"}}}, "+1": {"mean_from_its_crystal_eV": {"r²SCAN": -0.49, "r²SCAN+rVV10": -0.69, "PBEsol": -0.2}, "mean_from_the_free_atom_eV": {"r²SCAN": -4.6, "r²SCAN+rVV10": -5.02, "PBEsol": -4.81, "HSE06": -4.47, "DD-PBE0": -4.72}, "r²SCAN_lowest_sites": {"cell 1": {"from_its_crystal_eV": -0.15, "charge_correction_in_that_eV": 0.45, "film's_bonds_changed": {"broken": {"C–H": 1}}, "neighbours_Å": "H 1.97, O 2.30, O 2.30, O 2.36, O 2.42, C 2.48", "guest's_Bader_charge_e": 2.12, "cell's_moment_μB": 0, "highest_filled_level": {"over_the_film's_valence_edge_eV": 0.59, "share_on_the_guest": 0.1}, "lowest_empty_level": {"over_the_film's_valence_edge_eV": 4.59, "share_on_the_guest": 0.36}, "atoms_within_3.6_Å_of_the_guest_xyz": "H -0.65 1.84 -0.25; O -0.09 -0.23 -2.28; O 0.00 -0.97 2.09; O 1.90 0.92 1.04; O -2.10 -0.92 0.79; C 2.10 -1.00 -0.86; Si -1.63 -0.85 2.40; Si 1.37 -1.13 -2.47; H 2.30 -1.97 -0.40; Si 3.07 0.28 -0.05; Si 1.70 2.46 1.60; O 0.33 2.37 2.44; Si -1.16 0.52 -3.29"}, "cell 2": {"from_its_crystal_eV": 0.04, "charge_correction_in_that_eV": 0.5, "film's_bonds_changed": {"broken": {"C–H": 1}}, "neighbours_Å": "H 1.94, C 2.37, O 2.38, O 2.43, O 2.50", "guest's_Bader_charge_e": 2.12, "cell's_moment_μB": 0, "highest_filled_level": {"over_the_film's_valence_edge_eV": -0.18, "share_on_the_guest": 0.14}, "lowest_empty_level": {"over_the_film's_valence_edge_eV": 4.16, "share_on_the_guest": 0.48}, "atoms_within_3.6_Å_of_the_guest_xyz": "H -1.10 1.60 0.03; C 2.14 0.73 -0.71; O 0.83 -0.76 2.10; O -0.59 -0.41 -2.32; O -1.79 -1.67 -0.52; H 2.26 1.49 0.09; H 1.65 -2.47 -0.40; Si -1.93 -1.40 -2.16; C 2.45 -2.17 0.30; Si 1.74 -2.18 1.99; Si 3.35 -0.64 -0.42; O -0.59 0.98 3.26; H -2.80 1.50 1.44"}, "cell 3": {"from_its_crystal_eV": -1.35, "charge_correction_in_that_eV": 0.46, "film's_bonds_changed": {"broken": {"Si–O": 1, "C–H": 1}, "made": {"Si–H": 1}}, "neighbours_Å": "O 2.03, C 2.36, O 2.41, O 2.46, O 2.59, O 2.66", "guest's_Bader_charge_e": 2.24, "cell's_moment_μB": 0, "highest_filled_level": {"over_the_film's_valence_edge_eV": 0.06, "share_on_the_guest": 0.1}, "atoms_within_3.6_Å_of_the_guest_xyz": "O 0.12 1.94 0.58; C -1.18 -0.74 1.91; O 0.15 -0.71 -2.30; O 2.01 0.54 -1.31; O -2.07 0.10 -1.55; O 1.31 -1.84 1.41; H -1.21 0.22 2.45; Si 0.04 -1.88 2.55; Si 1.64 -0.13 -2.79; Si -1.39 -0.63 -2.88; O 3.12 1.23 0.89; Si -0.17 3.51 0.55"}}}, "+2": {"mean_from_its_crystal_eV": {"r²SCAN": 1.19, "r²SCAN+rVV10": 0.88, "PBEsol": 1.38}, "mean_from_the_free_atom_eV": {"r²SCAN": -2.93, "r²SCAN+rVV10": -3.46, "PBEsol": -3.23, "HSE06": -2.97, "DD-PBE0": -3.41}, "r²SCAN_lowest_sites": {"cell 1": {"from_its_crystal_eV": 1.09, "charge_correction_in_that_eV": 1.75, "film's_bonds_changed": "none", "neighbours_Å": "O 2.33, O 2.38, O 2.40, H 2.52, O 2.62, O 2.64, O 2.68", "guest's_Bader_charge_e": 1.74, "cell's_moment_μB": 1.0, "guest's_Hirshfeld_moment_μB": 0.68, "highest_filled_level": {"over_the_film's_valence_edge_eV": 2.0, "share_on_the_guest": 0.58}, "lowest_empty_level": {"over_the_film's_valence_edge_eV": 3.27, "share_on_the_guest": 0.56}, "atoms_within_3.6_Å_of_the_guest_xyz": "O 1.44 1.81 0.28; O 0.18 -1.92 1.39; O -1.15 -0.59 -2.03; H -1.52 1.84 -0.82; O -2.14 -1.06 1.08; O 0.27 -2.36 -1.15; O 0.48 0.99 2.44; C -1.08 2.18 -1.78; Si -0.77 0.78 -2.93; Si 0.72 -3.05 0.27; Si -1.25 -1.87 2.23; H -0.18 2.77 -1.54; Si 1.24 2.34 1.86; Si -0.83 -2.19 -2.36; O 0.79 0.47 -3.23; O -2.68 1.44 1.51; Si -3.40 0.04 1.11"}, "cell 2": {"from_its_crystal_eV": 1.69, "charge_correction_in_that_eV": 1.83, "film's_bonds_changed": "none", "neighbours_Å": "O 2.36, O 2.40, O 2.50, O 2.60, O 2.67, O 2.82", "guest's_Bader_charge_e": 1.74, "cell's_moment_μB": 1.0, "guest's_Hirshfeld_moment_μB": 0.75, "highest_filled_level": {"over_the_film's_valence_edge_eV": 1.4, "share_on_the_guest": 0.67}, "lowest_empty_level": {"over_the_film's_valence_edge_eV": 2.62, "share_on_the_guest": 0.64}, "atoms_within_3.6_Å_of_the_guest_xyz": "O -1.47 1.35 1.26; O 1.45 1.04 -1.61; O 0.29 -1.13 -2.22; O -2.40 0.53 -0.85; O 0.87 1.79 1.78; O 2.74 -0.63 -0.18; H 0.90 -2.85 0.03; Si 0.66 0.36 -2.95; Si -2.79 1.62 0.31; Si 3.01 0.78 -1.03; Si -0.59 2.33 2.28; O 2.72 0.16 2.27; C -0.89 1.37 -3.17"}, "cell 3": {"from_its_crystal_eV": 0.77, "charge_correction_in_that_eV": 1.83, "film's_bonds_changed": "none", "neighbours_Å": "O 2.35, O 2.38, O 2.44, O 2.49, O 2.51", "guest's_Bader_charge_e": 1.76, "cell's_moment_μB": 1.0, "guest's_Hirshfeld_moment_μB": 0.68, "highest_filled_level": {"over_the_film's_valence_edge_eV": 1.55, "share_on_the_guest": 0.59}, "lowest_empty_level": {"over_the_film's_valence_edge_eV": 2.94, "share_on_the_guest": 0.57}, "atoms_within_3.6_Å_of_the_guest_xyz": "O 0.78 -1.93 -1.10; O 1.23 1.36 -1.51; O -1.75 0.37 1.66; O 0.60 0.35 2.39; O -1.10 2.02 -0.98; H -1.94 -2.08 -1.02; H -0.64 -2.41 1.77; H 1.12 -2.53 1.53; Si 0.12 2.50 -2.02; Si -0.88 0.78 3.00; C 0.16 -3.05 1.40; Si -0.01 -3.36 -0.44; O 2.82 -0.77 1.77; Si 2.79 0.94 -2.02; Si 2.25 -1.99 -1.94"}}}, "+3": {"mean_from_its_crystal_eV": {"r²SCAN": 2.65, "r²SCAN+rVV10": 2.27, "PBEsol": 2.56}, "mean_from_the_free_atom_eV": {"r²SCAN": -1.46, "r²SCAN+rVV10": -2.07, "PBEsol": -2.05, "HSE06": -1.82, "DD-PBE0": -2.47}, "r²SCAN_lowest_sites": {"cell 1": {"from_its_crystal_eV": 2.23, "charge_correction_in_that_eV": 4.06, "film's_bonds_changed": "none", "neighbours_Å": "O 2.30, O 2.34, O 2.38, O 2.45, O 2.47, O 2.49, O 2.54, O 3.12", "guest's_Bader_charge_e": 2.35, "cell's_moment_μB": 0, "lowest_empty_level": {"over_the_film's_valence_edge_eV": 1.31, "share_on_the_guest": 0.66}, "atoms_within_3.6_Å_of_the_guest_xyz": "O 0.52 0.78 2.10; O -1.31 1.78 -0.77; O 1.42 0.38 -1.88; O -1.75 0.02 1.71; O 0.94 2.27 0.24; O -0.46 -2.23 -1.00; O 2.48 -0.50 0.20; Si -0.14 2.98 -0.80; Si 2.65 -0.71 -1.45; O -3.09 0.03 -0.39; Si -0.79 0.35 3.04; Si 1.31 2.25 1.86; Si -3.07 -0.79 1.03; O 2.04 -2.18 -1.76; Si 0.57 -2.63 -2.26; Si -3.01 1.62 -0.84"}, "cell 2": {"from_its_crystal_eV": 3.59, "charge_correction_in_that_eV": 4.09, "film's_bonds_changed": "none", "neighbours_Å": "O 2.28, O 2.31, O 2.40, O 2.43, O 2.44, H 2.58, H 2.58, H 2.59", "guest's_Bader_charge_e": 2.3, "cell's_moment_μB": 0, "lowest_empty_level": {"over_the_film's_valence_edge_eV": 0.75, "share_on_the_guest": 0.6}, "atoms_within_3.6_Å_of_the_guest_xyz": "O 0.22 0.02 -2.27; O 1.67 1.20 1.06; O 0.80 -2.13 0.77; O -0.19 2.42 -0.12; O 2.06 -0.87 -0.98; H -1.66 -1.84 -0.69; H -1.74 -0.54 1.84; H -1.59 1.25 1.62; C -2.13 -1.05 -1.29; C -2.24 0.37 1.47; Si -3.03 0.35 -0.27; Si 2.37 -1.95 0.21; Si 1.88 -0.18 -2.46; Si 0.96 2.78 1.08; Si -1.24 -0.63 -2.88; O -2.56 1.83 -0.83; Si -1.45 2.95 -1.14; O 3.09 -1.08 1.32; H -1.74 -2.50 1.87; Si 3.11 0.48 1.73"}, "cell 3": {"from_its_crystal_eV": 2.13, "charge_correction_in_that_eV": 3.88, "film's_bonds_changed": "none", "neighbours_Å": "O 2.25, O 2.33, O 2.41, O 2.46, H 2.52, O 2.52, O 2.62, O 2.73", "guest's_Bader_charge_e": 2.34, "cell's_moment_μB": 0, "lowest_empty_level": {"over_the_film's_valence_edge_eV": 1.48, "share_on_the_guest": 0.64}, "atoms_within_3.6_Å_of_the_guest_xyz": "O 0.30 0.38 -2.20; O -0.77 -2.18 -0.35; O 1.53 -0.56 1.77; O 1.58 -1.71 -0.78; H -0.62 1.62 1.82; O 1.75 1.69 -0.69; O -1.84 1.34 -1.30; C -0.91 0.74 2.43; O -2.51 -0.82 0.67; Si 0.37 -0.52 2.99; Si -1.25 0.72 -2.72; Si 0.65 -3.03 -0.50; Si 1.78 1.21 -2.33; Si -2.33 -2.43 0.26; Si -2.65 0.00 2.14; O -0.40 -1.92 2.94"}}}}, "run_times": ["the guest's starting places, by geometry alone, 3 runs: 25 to 29 s each on 4 vCPUs (Intel Xeon).", "relaxations with a learned potential, and not DFT, 24 runs (129 atoms): 5 to 36 s each on one shared H100.", "relaxations at each charge, in r²SCAN at the searches' cutoff, in our DFT code, 3 runs (129 atoms): 2,524 to 3,566 s each on 16 vCPUs (AMD EPYC 9755, Intel Xeon).", "single points in r²SCAN, then r²SCAN+rVV10, then PBEsol, with the search for lower states, in our DFT code, 15 runs (128 to 129 atoms): 62 to 533 s each on 8 vCPUs (AMD EPYC, AMD EPYC 9755, Intel Xeon).", "single points in HSE06, then DD-PBE0, with the search for lower states, in our DFT code, 3 runs (128 atoms): 14 to 16 s each on one H200.", "relaxations at each charge, in r²SCAN at the searches' cutoff, in our DFT code, 3 runs (129 atoms): 377 to 526 s each on 4 vCPUs (AMD EPYC 9755).", "single points in HSE06, then DD-PBE0, with the search for lower states, in our DFT code, 12 runs (129 atoms): 15 to 45 s each on one H100.", "relaxations of the film with the guest taken out, in r²SCAN at the searches' cutoff, in our DFT code, 3 runs (128 atoms): 363 to 488 s each on 4 vCPUs (AMD EPYC 9755).", "single points in r²SCAN, with the search for lower states, in our DFT code, 2 runs (128 atoms): 95 to 109 s each on 8 vCPUs (AMD EPYC 9755).", "the free atom in r²SCAN, in our DFT code (1 atoms): 145 s on 8 vCPUs (AMD EPYC).", "the free atom in r²SCAN+rVV10, in our DFT code (1 atoms): 207 s on 8 vCPUs (AMD EPYC).", "the free atom in PBEsol, in our DFT code (1 atoms): 84 s on 8 vCPUs (AMD EPYC).", "the free atom in HSE06, in our DFT code (1 atoms): 171 s on 8 vCPUs (AMD EPYC).", "the free atom in DD-PBE0, in our DFT code (1 atoms): 648 s on 8 vCPUs (Intel Xeon).", "the guest's own crystal, relaxed in r²SCAN, in our DFT code (2 atoms): 64 s on 8 vCPUs (AMD EPYC).", "the guest's own crystal, relaxed in r²SCAN+rVV10, in our DFT code (2 atoms): 63 s on 8 vCPUs (AMD EPYC).", "the guest's own crystal, relaxed in PBEsol, in our DFT code (2 atoms): 26 s on 8 vCPUs (AMD EPYC)."]}